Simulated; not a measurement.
{"formula": "Sc5Ga2Te", "space_group": "I4/mcm", "property": "relaxed structure and formation energy", "method": {"name": "r²SCAN", "program": "dft", "known_error": "On alloys and other crystals with few anions or none in our tests, it missed measured formation enthalpies by 0.05 eV per atom and volumes by 1.5% on average. Its competing phases and elements may have used any of our builds. Put on one zero, their energies agreed within 0.13 meV per atom in nine of ten, but about one magnetic run in fifty ended in another state."}, "notes": ["A learned potential took the relaxation's first steps, and DFT finished it. No distortion of lower symmetry was looked for, except any that an order of spins or orbitals brings, so the crystal may be unstable against one.", "The values with spin–orbit coupling rest on a further run, with no atom moved and the spins started along c. All the others leave it out.", "The hull is built from a list of measured and predicted phases of these elements, in the same method. Most of those were relaxed by a learned potential and then loosely by DFT, which in a few left the potential's cell as it was.", "In our tests the cohesive energies of 22 transition metals missed by 0.4 eV per atom on average, and a compound carries its elements' errors in proportion.", "The states at the Fermi level are averaged over about 0.1 eV.", "A label such as Sc1 counts that element's sites, in the structure's order.", "The formation energy is relative to hcp Sc (ferromagnetic in r²SCAN, unlike the real metal; the moments lower that metal by about 40 meV per Sc atom), α-Ga and trigonal Te.", "Our list of phases has no other structure of this formula, so none was compared.", "r²SCAN can give a metal moments that are too large, or that the real one lacks, and can choose the wrong order."], "values": {"formation_energy_eV_per_atom": -0.734, "energy_above_hull_meV_per_atom": 28, "cohesive_energy_eV_per_atom": 4.25, "band_gap_eV": 0.0, "states_at_fermi_level_per_eV_per_atom": 0.72, "unenhanced_sommerfeld_coefficient_mJ_per_K2_per_mol_of_atoms": 1.7, "density_g_per_cm3": 4.75, "volume_Å3_per_atom": 21.5, "magnetic_order": "ferromagnetic", "kind_of_order_is_decided_in_this_method": true, "net_moment_μB_per_formula_unit": 3.04, "formation_energy_with_spin_orbit_eV_per_atom": -0.732, "band_gap_with_spin_orbit_eV": 0.0, "states_at_fermi_level_with_spin_orbit_per_eV_per_atom": 0.72, "dimensions_of_bonding": 3, "is_polar": false, "nearest_neighbours_Å": {"Ga–Ga": 2.71, "Sc–Ga": 2.83, "Sc–Te": 3.06}, "neighbours": {"Sc1": "4 Ga at 2.85 Å, 2 Te at 3.25 Å and 8 Sc at 3.31 Å", "Sc2": "3 Ga (1 at 2.83 and 2 at 2.85 Å), 2 Te at 3.06 Å and 7 Sc at 3.29 to 3.74 Å", "Ga": "1 Ga at 2.71 Å and 8 Sc (2 at 2.83 and 6 at 2.85 Å)", "Te": "10 Sc (8 at 3.06 and 2 at 3.25 Å)"}, "lowest_mixture_of_other_formulas": [{"formula": "Sc2Ga", "space_group": "P6_3/mmc", "share_of_atoms": 0.438, "formation_energy_eV_per_atom": -0.543, "structure_is_by_analogy": true}, {"formula": "Sc5Ga2Te2", "space_group": "Cmce", "share_of_atoms": 0.375, "formation_energy_eV_per_atom": -0.989, "structure_is_from": "Alexandria"}, {"formula": "Sc6GaTe2", "space_group": "Pnma", "share_of_atoms": 0.188, "formation_energy_eV_per_atom": -0.819, "structure_is_by_analogy": true}], "energy_above_that_mixture_meV_per_atom": 28}, "structure": {"cell": {"a": 7.279, "c": 12.985}, "sites": [["Sc", "4c", 0, 0, 0], ["Sc", "16l", 0.1625, 0.6625, 0.1439], ["Ga", "8h", 0.3684, 0.8684, 0], ["Te", "4a", 0, 0, 0.25]], "relaxed_in": "r²SCAN", "before_relaxation": {"source": "a calculated one from the Alexandria database", "space_group": "I4/mcm", "cell": {"a": 7.359, "c": 12.732}, "sites": [["Sc", "4c", 0, 0, 0], ["Sc", "16l", 0.1587, 0.6587, 0.1454], ["Ga", "8h", 0.3646, 0.8646, 0], ["Te", "4a", 0, 0, 0.25]]}}, "notes_on_the_results": {"notes": ["The relaxed crystal is itself among the listed phases, one from Alexandria."]}, "run_times": {"relaxation_and_ground_state": ["The learned potential PET-MAD, first guess at the structure, which DFT may not use (16 atoms): 9 s on 4 vCPUs (AMD EPYC).", "r²SCAN single point, 3 runs (16 atoms): from 26 s (128 k-points, spin-polarised, light settings) to 39 s (32 k-points, spin-polarised) on 4 vCPUs (Intel Xeon), summing to 1.7 min.", "r²SCAN single point, 15 runs (spin-polarised): from 10 s (16 atoms, 147 k-points, light settings) to 2.3 min (64 atoms, 32 k-points, light settings) on 16 vCPUs, summing to 13 min.", "r²SCAN relaxation, 4 runs (16 atoms, spin-polarised): from 40 s (5×5×5 k-mesh, 5 steps) to 2.7 min (245 k-points, 5 steps) on 16 vCPUs (Intel Xeon), summing to 7.5 min.", "r²SCAN single point, 3 runs (16 atoms, 147 k-points, spin-polarised, light settings): 65 s to 3.0 min each on 16 vCPUs (Intel Xeon), summing to 5.9 min.", "r²SCAN single point with band energies (16 atoms, 245 k-points, bands at 70 k-points, spin-polarised): 60 s on 16 vCPUs (Intel Xeon).", "r²SCAN single point with density of states (16 atoms, 75 k-points, 600-point k-mesh for the density of states, spin-polarised): 33 s on 16 vCPUs (Intel Xeon).", "r²SCAN+SOC single point with density of states (16 atoms, 75 k-points, 600-point k-mesh for the density of states): 1.8 min on 16 vCPUs (Intel Xeon).", "Together these used 8.1 vCPU-hours."]}}